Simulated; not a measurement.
{"formula": "Hg2Cd2ZnSe5", "space_group": "I-4m2", "property": "Seebeck coefficient against doping and temperature", "of": {"carriers": "electrons"}, "method": {"name": "Boltzmann equation at a constant relaxation time, on r²SCAN's bands with spin–orbit coupling and without rVV10", "program": "The DFT code and BoltzTraP2 26.3.1", "known_error": "In our tests on 18 doped crystals with gaps under 1 eV in r²SCAN, it missed 76 measured coefficients by 24 μV/K in the median, and nine in ten by under 100. Our checks add no k-points between the lines that a note describes, so a value can occasionally be off by several times what they show, above all where many bands cross near an edge, as in a supercell."}, "notes": ["The undoped values hang on the gap, and the coefficient above all on the assumption that electrons and holes have the same relaxation time. At 300 K they hold only for a perfect crystal, since a real one's defects can outnumber so few carriers.", "Each mass is that of one parabolic band with as many electrons and the same conductivity or Seebeck coefficient. Those are of the electrons alone, and count the undoped crystal's own among them.", "The values without an axis are for grains of all orientations side by side.", "While one sign of carrier conducts, the coefficient depends on how the relaxation time changes with energy, and not on its length. The second set of values has scattering in proportion to the density of states, which in doped crystals missed measurements by more, nearly always falling short, and sometimes had the wrong sign.", "The highest power factor is sought among the dopings of 10¹⁷ to 10²¹ per cm³ that give the coefficient the carriers' own sign, and leave the Fermi level within 0.5 eV of the gap.", "Doping only moves the Fermi level in the static crystal's bands, which is crude at 10²¹ per cm³. Phonon drag and polarons are left out, and whether the crystal can be so doped or so heated isn't calculated."], "caution": "Some of these results are doubtful; see the notes after them.", "values": {"net_doping_per_cm3": [1e+18, 1e+19, 1e+20, 1e+21], "seebeck_coefficient_microvolt_per_K": {"300 K": [-127, -45, null, null], "600 K": [-184, -89, null, null], "900 K": [-144, -124, null, null]}, "seebeck_coefficient_with_scattering_by_density_of_states_microvolt_per_K": {"300 K": [-68, -6, null, null], "600 K": [-121, -21, null, null], "900 K": [-102, -44, null, null]}, "seebeck_coefficient_by_axis_microvolt_per_K": {"a": {"300 K": [-126, -44, null, null], "600 K": [-178, -88, null, null], "900 K": [-130, -123, null, null]}, "c": {"300 K": [-131, -47, null, null], "600 K": [-196, -92, null, null], "900 K": [-178, -128, null, null]}}, "conductivity_over_relaxation_time_1e18_per_ohm_m_s": {"300 K": [0.46, 2.8, null, null], "600 K": [0.49, 2.7, null, null], "900 K": [1.1, 2.5, null, null]}, "conductivity_over_relaxation_time_by_axis_1e18_per_ohm_m_s": {"a": {"300 K": [0.49, 3.0, null, null], "600 K": [0.53, 2.8, null, null], "900 K": [1.2, 2.7, null, null]}, "c": {"300 K": [0.39, 2.5, null, null], "600 K": [0.42, 2.4, null, null], "900 K": [0.92, 2.3, null, null]}}, "undoped_seebeck_coefficient_microvolt_per_K": {"300 K": -354, "600 K": -186, "900 K": -137}, "undoped_seebeck_coefficient_with_scattering_by_density_of_states_microvolt_per_K": {"300 K": -370, "600 K": -167, "900 K": -111}, "undoped_seebeck_coefficient_by_axis_microvolt_per_K": {"a": {"300 K": -342, "600 K": -172, "900 K": -120}, "c": {"300 K": -386, "600 K": -225, "900 K": -182}}, "undoped_conductivity_over_relaxation_time_1e18_per_ohm_m_s": {"300 K": 0.01, "600 K": 0.28, "900 K": 0.98}, "undoped_conductivity_over_relaxation_time_by_axis_1e18_per_ohm_m_s": {"a": {"300 K": 0.011, "600 K": 0.31, "900 K": 1.1}, "c": {"300 K": 0.0082, "600 K": 0.23, "900 K": 0.82}}, "undoped_carriers_of_each_sign_per_cm3": {"300 K": 1.8e+16, "600 K": 6.7e+17, "900 K": 3.1e+18}, "fermi_level_above_the_conduction_band_bottom_eV": {"300 K": [0.06, 0.25, null, null], "600 K": [0.04, 0.23, null, null], "900 K": [0.08, 0.2, null, null]}, "conductivity_mass_in_electron_masses": {"300 K": [0.061, 0.1, null, null], "600 K": [0.075, 0.11, null, null], "900 K": [0.098, 0.12, null, null]}, "seebeck_mass_in_electron_masses": {"300 K": [0.049, 0.07, null, null], "600 K": [0.057, 0.073, null, null], "900 K": [0.069, 0.079, null, null]}, "highest_power_factor_over_relaxation_time_1e10_W_per_m_K2_s": {"300 K": 0.75, "600 K": 2.2, "900 K": 4.1}, "doping_at_that_power_factor_per_cm3": {"300 K": 1e+18, "600 K": 6e+18, "900 K": 2e+19}, "seebeck_coefficient_at_that_power_factor_microvolt_per_K": {"300 K": -130, "600 K": -113, "900 K": -102}, "gap_of_these_bands_eV": 0.23}, "structure": {"cell": {"a": 4.239, "c": 30.427}, "sites": [["Hg", "4e", 0, 0, 0.1977], ["Cd", "4e", 0, 0, 0.406], ["Zn", "2a", 0, 0, 0], ["Se", "2c", 0, 0.5, 0.25], ["Se", "4f", 0, 0.5, 0.0424], ["Se", "4f", 0, 0.5, 0.6452]], "relaxed_in": "r²SCAN+rVV10", "starting_structure": "a calculated one, made by putting other elements into a structure from the Materials Project or the Crystallography Open Database and relaxing it with the learned potential PET-OMat"}, "ground_state": {"method": "r²SCAN+rVV10", "program": "dft", "energy_above_hull_meV_per_atom": 23, "magnetic_order": "none"}, "notes_on_the_results": {"notes": ["The undoped crystal's own electrons and holes change the coefficient by 10 μV/K or more up to 10¹⁸ per cm³ at 600 K and up to 10¹⁸ at 900 K, and the second set's often at heavier doping and lower temperature too. Those values hang on the gap, and on giving electrons and holes the same relaxation time. r²SCAN usually makes a gap too narrow. HSE06 gives these bands a gap of 0.68 eV.", "The bands have a gap of 0.23 eV, against a gap of 0.32 eV without spin–orbit coupling.", "The sums count the calculated bands' states within 1.2 eV of the band edges, with BoltzTraP2's limit on the Fermi function's argument (fd._FD_XMAX) set to 60. For the second set, our script finds the mean squared velocity at each energy in bins of 0.005 meV, on up to eight randomly shifted k-meshes.", "BoltzTraP2 interpolated the bands from 222 k-points that symmetry leaves distinct, and misses further points near the edges by about 1 meV. The crystal's lattice planes lie up to 15.2 Å apart, so each k-point near a band edge was put on a line of 12 across the zone, at right angles to those planes. As a check, the sums were repeated with lines of half as many, and with a Fourier series that is smoother from one line to the next, and on a coarser mesh of the interpolated bands, each time with other random shifts. That changes the given tables of Seebeck coefficients and conductivities by 2% or less, with a coefficient's size taken as at least 86 μV/K and at most 500.", "A null Seebeck coefficient at one doping is where the Fermi level would lie over 0.5 eV beyond the gap, which wasn't calculated.", "The remaining notes are on the crystal's structure and ground state.", "In r²SCAN+rVV10, a gap as narrow as this crystal's is often half the real one, or less."]}, "run_times": {"this_property": ["r²SCAN single point, 2 runs (10 atoms): 13 s (49 k-points) and 24 s (243 k-points) on 4 vCPUs (AMD EPYC).", "r²SCAN single point with band energies, 3 runs (10 atoms, 81 k-points): from 18 s (bands at 3 k-points) to 37 s (bands at 60 k-points) on 4 vCPUs (AMD EPYC), summing to 73 s.", "r²SCAN+SOC single point with band energies, 4 runs (10 atoms, 81 k-points): from 23 s (bands at 7 k-points) to 68 s (bands at 64 k-points) on 16 vCPUs (AMD EPYC), summing to 2.5 min.", "r²SCAN+SOC single point with band energies (10 atoms, 81 k-points, bands at 138 k-points): 4.2 min on 4 vCPUs (Intel Xeon).", "BoltzTraP2, band interpolation and Boltzmann transport, 4 runs (10 atoms, 16 bands): from 32 s to 63 s (both of those: 222 irreducible k-points) on 4 vCPUs (Intel Xeon), summing to 3.3 min.", "Together these used 78 vCPU-minutes."]}}